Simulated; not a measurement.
{"formula": "Eu", "space_group": "Im-3m", "property": "the elastic constants, and the bulk, shear and Young's moduli", "method": {"name": "small strains, starting from the crystal as relaxed in optB88-vdW", "program": "VASP 6.6.1", "run_in": "optB88-vdW", "as_run": ["VASP strained the relaxed crystal, in optB88-vdW."], "in_general": "The cell is strained slightly along each independent direction, its atoms are relaxed, and the elastic constants are read from the stresses, in the ground state's own method and magnetic order. The moduli are Hill's means for a dense polycrystal at 0 K. They say how a perfect crystal gives at first, and nothing of when it yields or breaks. Our DFT code, VASP or ABINIT gives the forces and stresses, and our own scripts fit the constants to them. Outside our DFT code they also relax the atoms, and they correct VASP's stress for its cutoff."}, "notes": ["VASP strained the relaxed crystal, in optB88-vdW."], "caution": "Some of these results are doubtful; see the notes after them.", "structure": {"cell": {"a": 4.282}, "sites": [["Eu", "2a", 0, 0, 0]], "relaxed_in": "optB88-vdW", "starting_structure": "a measured one from the Crystallography Open Database"}, "values": {"bulk_modulus_in_GPa": 17, "shear_modulus_in_GPa": 9, "Young's_modulus_in_GPa": 23}, "notes_on_the_results": {"notes": ["Elastic constants in GPa (atoms relaxed under strains of about 2%, averaged over magnetic domains): C₁₁ = 20.7, C₁₂ = 15.1, C₄₄ = 18.9.", "A polycrystal, by Hill's mean: bulk modulus 17.0 GPa, shear modulus 9.1 GPa, Young's modulus 23.2 GPa, Poisson's ratio 0.27. The crystal is so anisotropic that the mean is only a rough guide, since Reuss's and Voigt's bounds put the shear modulus between 5.7 and 12.5 GPa."]}, "run_times": {"this_calculation": ["The learned potential PET-OMat, finite-difference Hessian to precondition DFT's relaxation, 7 runs (4 atoms): 9 s each on 4 vCPUs (AMD EPYC), summing to 63 s.", "VASP, optB88-vdW relaxation in a fixed cell for the elastic constants, 7 runs (4 atoms, 2,400 k-points, spin-polarised): from 32 min to 3.7 h (both of those: 2 steps) on 16 vCPUs, summing to 12 h.", "Together these used 193 vCPU-hours."]}}